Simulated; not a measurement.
{"formula": "Cu2ZnSi0.625Sn0.375S4", "space_group": "Pmn2_1", "property": "random alloy", "of": {"alloy": "Cu2ZnSi1-xSnxS4", "x": 0.375}, "method": {"name": "r²SCAN on a special quasirandom cell of 128 atoms, at 0 K and without the entropy of mixing; the gap is HSE06's without spin–orbit coupling, self-consistent on one k-point, plus what a dense mesh adds in the end members, and with degenerate band edges averaged", "program": "The DFT code, and icet 4.0 for the arrangement", "known_error": "In our tests on 80 compounds of Cu or Ag, HSE06 missed the measured gap by 0.35 eV on average, and was usually too narrow; in 15 alloys, mostly of tetrahedral semiconductors, its bowing was 0.2 eV off on average."}, "notes": ["A point with no name holds a band edge of an end member, and in the alloy may lie on a valley's slope.", "In our tests two codes' mixing energies differed by up to 1.3 meV per atom, which here would be 0.04 eV in the interaction parameter.", "The distances are means over each shared site's 4 nearest atoms.", "The formation energy is relative to fcc Cu, hcp Zn, diamond Si, grey Sn and orthorhombic S₈.", "Coordinates of k are in the reciprocal axes of the conventional cell."], "values": {"band_gap_eV": 1.9, "band_gap_with_spin_orbit_eV": 1.9, "gap_type": "direct", "valence_top_at": "Γ", "conduction_bottom_at": "Γ", "gaps_to_the_conduction_edge_at_other_points_eV": {"near k = (0, 0, 0.4)": 2.33}, "bowing_at_this_x_eV": 0.96, "end_members_gaps_in_this_structure_eV": {"Cu2ZnSiS4": 2.67, "Cu2ZnSnS4": 1.22}, "mixing_energy_meV_per_atom": 7.6, "interaction_parameter_eV_per_shared_site": 0.261, "formation_energy_eV_per_atom": -0.628, "density_g_per_cm3": 4.27, "volume_Å3_per_atom": 18.62, "volume_above_vegards_law_percent": 0.0, "mean_nearest_neighbour_distances_Å": {"Si–S": 2.16, "Sn–S": 2.41}}, "structure": {"cell": {"a": 7.424, "b": 6.489, "c": 6.186}, "sites": [["Cu", "4b", 0.2491, 0.1703, 0], ["Zn", "2a", 0, 0.3432, 0.4922], [{"Si": 0.625, "Sn": 0.375}, "2a", 0, 0.6674, 0.9915], ["S", "2a", 0, 0.3408, 0.8709], ["S", "2a", 0, 0.6769, 0.3558], ["S", "4b", 0.2445, 0.8375, 0.8681]], "relaxed_in": "r²SCAN", "starting_structure": "one between the relaxed Cu2ZnSiS4 and Cu2ZnSnS4, both begun in the structure of Cu2ZnSiS4, which is a measured one from the Crystallography Open Database"}, "ground_state": {"method": "r²SCAN", "program": "dft", "energy_above_hull_meV_per_atom": 13}, "notes_on_the_results": {"notes": ["Among measured and predicted phases the hull is of Cu2ZnSiS4 (Pc), Cu3SnS4 (I-42m), ZnS (F-43m) and SnS (Pnma), and lies 5 meV per atom below the end members in this structure, from which the mixing energy is taken.", "The structure is the supercell's average, in Cu2ZnSiS4's symmetry, and the atoms lie up to 0.19 Å from its sites. A learned potential took the relaxation's first steps, and DFT finished it."]}, "run_times": {"this_property": ["r²SCAN single point, 2 runs (16 atoms): 17 s (150 k-points) and 30 s (36 k-points, spin-polarised) on 4 vCPUs (AMD EPYC).", "r²SCAN relaxation (16 atoms, 36 k-points, 4 steps): 11 s on 4 vCPUs (AMD EPYC).", "r²SCAN single point with band energies (16 atoms, 36 k-points, bands at 72 k-points): 8 s on 16 vCPUs (AMD EPYC).", "r²SCAN single point with band energies (16 atoms, 36 k-points, bands at 4 k-points): 16 s on 4 vCPUs (AMD EPYC).", "The learned potential PET-MAD, first guess at the structure, which DFT may not use (16 atoms): 13 s on 4 vCPUs (AMD EPYC).", "r²SCAN single point, 9 runs (16 atoms): from 14 s (36 k-points, light settings) to 32 s (64 k-points) on 4 vCPUs (AMD EPYC), summing to 3.6 min.", "r²SCAN relaxation, 2 runs: 22 s (16 atoms, 72 k-points, 5 steps) and 2.2 min (128 atoms, 2×2×2 k-mesh, 4 steps) on 16 vCPUs.", "r²SCAN relaxation, 2 runs (16 atoms): 17 s (36 k-points, 2 steps) and 19 s (24 k-points, 5 steps) on 4 vCPUs (AMD EPYC).", "r²SCAN single point with band energies, 2 runs: 24 s (16 atoms, 72 k-points, bands at 95 k-points) and 35 s (128 atoms, 1 k-point, bands at 2 k-points) on 16 vCPUs.", "r²SCAN single point with band energies, 3 runs (16 atoms): from 11 s (8 k-points, bands at 2 k-points) to 19 s (72 k-points, bands at 4 k-points) on 4 vCPUs (AMD EPYC), summing to 42 s.", "The learned potential PET-MAD, relaxations of the shaken end members, with the choice of their supercell (128 atoms): 70 s on 4 vCPUs (AMD EPYC).", "HSE06 single point with band energies, 4 runs (16 atoms, bands at 2 k-points): from 28 s (8 k-points) to 39 s (54 k-points) on 16 vCPUs (AMD EPYC), summing to 2.2 min.", "icet and the learned potential PET-MAD, search for a special quasirandom structure, and its relaxation to start DFT from (128 atoms): 71 s on 4 vCPUs (AMD EPYC).", "r²SCAN+SOC single point with band energies, 2 runs (16 atoms, 8 k-points, bands at 2 k-points): 30 to 37 s each on 4 vCPUs (AMD EPYC).", "HSE06 single point with unfolded bands (128 atoms, 1 k-point, bands at 2 k-points): 29 min on 32 vCPUs (AMD EPYC).", "Together these used 18 vCPU-hours.", "Its runs, timed or not, include those on its pure end members."]}}